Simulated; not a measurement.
{"formula": "ZnInAlO4", "space_group": "Cmcm", "property": "point defect", "of": {"defect": "Li on Zn's site"}, "method": {"name": "DD-RSH-CAM supercell at one k-point, with the atoms held where r²SCAN left them after a search in PBEsol, and corrected for its size", "program": "VASP 6.6.1, with our DFT code for the band gap and the permittivities, and pydefect 0.10.1 for the correction", "known_error": "Four deep acceptors' levels were 0.4 to 1.2 eV deeper than measured."}, "notes": ["Charges from +1 to −1 were calculated, in a supercell of 84 atoms whose images lie 9.7 Å apart. There, at one mean-value k-point, away from Γ, VASP relaxed nine defect structures with PBEsol, and then, with r²SCAN, the best at each charge that the defect held. A relaxation stops, often at its first step in the second functional, once it is predicted to gain under 4 meV more in the first or 8 meV in the second, and that gain is counted. One that runs out of steps may have up to 50 meV left. The size correction (after Kumagai and Oba) uses a static permittivity of 8.0 to 18.5 by axis.", "Only the nearest neighbours are listed, so longer bonds may be left out.", "In our tests on nine oxides of Zn, Cd or main-group metals, DD-RSH-CAM's gap was always wider than the measured one, by 0.7 eV on average. So this gap may be too wide, and levels may lie nearer one edge or both than is given.", "The remaining notes are on the crystal's structure and ground state.", "The gap of an oxide of Zn, Cd, In or tetravalent Sn in r²SCAN is often half the real one."], "caution": "Some of these results are doubtful; see the notes after them.", "values": {"host_band_gap_eV": 4.89, "stable_charges": [0, -1], "further_charges_may_be_stable": true, "transition_levels": [{"charges": "0/-1", "above_valence_band_eV": 2.2, "below_conduction_band_eV": 2.69}]}, "structure": {"cell": {"a": 5.771, "b": 8.797, "c": 6.348}, "sites": [["Zn", "4c", 0, 0.3353, 0.25], ["In", "4a", 0, 0, 0], ["Al", "4c", 0, 0.6494, 0.25], ["O", "8f", 0, 0.2409, 0.5213], ["O", "8g", 0.2355, 0.5143, 0.25]], "relaxed_in": "r²SCAN", "starting_structure": "a calculated one from the Alexandria database"}, "ground_state": {"method": "r²SCAN", "program": "our DFT code", "energy_above_hull_meV_per_atom": 92, "magnetic_order": "none"}, "notes_on_the_results": {"notes": ["VASP then ran DD-RSH-CAM on three of the defect's structures and on the perfect cell, with the atoms held. Those are the states that were stable in r²SCAN or might become so, and the hybrid hasn't tested any other charge. The valence-band top is the perfect cell's highest level, moved by r²SCAN's step from its k-point to the true top, and the gap of 4.9 eV is DD-RSH-CAM's by our DFT code. DD-RSH-CAM's share of exact exchange falls from 100% at short range to 27% at long range, which is the inverse of the crystal's electronic permittivity, and is half way between at 0.3 Å.", "As the Fermi level rises through the gap, the defect's charge goes from 0 to −1. (0/−1) lies 2.20 eV above the valence-band top and 2.69 eV below the conduction-band bottom. No positive state was found to be stable in the gap (but no starting structure put a second hole into the first one's distortion).", "Counting from the valence-band top, the study from r²SCAN's energies, in HSE06's gap of 3.3 eV, has (0/−1) at 1.31 eV. That puts (0/−1) 2.03 eV below HSE06's conduction-band bottom. That study's energy at a charge of 0 isn't plain r²SCAN's, whose self-interaction tends to spread a carrier. The trapped hole's energy is taken from its orbital, as calculated in the same structure without that carrier.", "At a charge of −1, it has 4 O at 1.92 to 2.08 Å, where Zn had 4 O at 1.91 to 2.08 Å. At a charge of 0, with one unpaired electron and 79% of the atoms' spin on one O, it has 4 O at 1.89 to 2.07 Å, where Zn had 4 O at 1.91 to 2.08 Å.", "At a charge of 0, DD-RSH-CAM leaves a force of 1.0 eV/Å, net of any in the perfect cell, on an atom, so that state might gain up to some tenths of an eV by relaxing. With self-interaction taken out, the study in r²SCAN traps a hole 1.31 eV from the valence-band top, at a charge of 0. Methods can differ by half an eV or more on such a carrier, even on one structure."]}, "run_times": {"this_property": ["Our DFT code, r²SCAN DFPT permittivity and Born charges with their ground state (14 atoms, 90 k-points, further k-points of its own for the field's response): 35 s on 4 vCPUs (AMD EPYC 9R45).", "Our DFT code, RPA@r²SCAN dielectric matrix at one q-point with its ground state (14 atoms, 4 k-points, 672 empty bands, 150 eV screening cutoff): 12 s on 16 vCPUs (AMD EPYC).", "Our DFT code, DD-RSH-CAM single point (14 atoms, 64 k-points): 33 s on 16 vCPUs (AMD EPYC).", "Our DFT code, r²SCAN single point (14 atoms, 60 k-points): 17 s on 4 vCPUs (Intel Xeon).", "Our DFT code, HSE06 single point (14 atoms, 64 k-points): 25 s on 16 vCPUs (AMD EPYC).", "Our DFT code, r²SCAN single point with band energies (14 atoms, 180 k-points, bands at 4 k-points): 10 s on 4 vCPUs (Intel Xeon 6975P-C).", "Our DFT code, r²SCAN DFPT Γ-point phonons, permittivity and Born charges with their ground state (14 atoms, 90 k-points, further k-points of its own for the field's response): 3.3 min on 4 vCPUs (Intel Xeon Platinum 8375C).", "pydefect, finite-size charge corrections, 15 runs: 2 to 4 s each on 4 vCPUs (AMD EPYC), summing to 36 s.", "Its runs, timed or not, include those on the perfect crystal, and the semilocal search for the defect's structures."]}}